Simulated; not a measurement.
{"film": "amorphous In–Ga oxide (In:Ga = 1:2)", "defect": "one H in an oxygen vacancy", "method": "Plane-wave PAW DFT in VASP 6.6.1, with the potentials In_d, Ga_d_GW, Zn, O and H, at 450 eV, in a periodic amorphous cell of about 72 metal atoms, made self-consistent at the one k-point (¼, ¼, ¼). Each run begins with a rough one in PBEsol, which in a charged cell gives a BRMIX warning, as it starts from neutral atoms. Every run is a single point at a structure that r²SCAN relaxed in our DFT code, in a cell that a learned potential had quenched. A defect's structure is a minimum from a search about one site. It needn't be the lowest there, nor its charge the stable one. The cell has one defect for about 100 O, and a uniform background cancels any charge. Its O are matched to the perfect film's by the least movement, which also names any vacant site, and a distance from the defect is from the nearest of that site and its H. r²SCAN and LAK are meta-GGAs, and HSE06 is a screened hybrid. A quadrupole coupling, as NMR sees it, is C_Q = eQV_zz/h, where V_zz is the largest principal value in size of the electric field gradient at the nucleus, with the atoms at rest and no spin. η is that tensor's asymmetry, from 0 to 1, and near 1 the sign of C_Q means little. Q is 2.85783 for ²H, −25.58 for ¹⁷O, 772 for ¹¹⁵In, 107 for ⁷¹Ga and 122 for ⁶⁷Zn, in mb (Pyykkö, Mol. Phys. 116, 1328, 2018), the last good to 8%. The cores are frozen, so their polarisation is left out. The atoms described are any H, any hydroxyl's O, the nearest metal to any H on metal and, where electrons are trapped, the nearby metal or pair of metals whose spheres gain most s electrons in r²SCAN. Beside an H, those must also match the metals that hold the electrons in our DFT code. If that leaves no O or no metal, the most changed one is added, which is that within 4 Å whose 1s level the defect moves most, up or down. In, Ga and Zn count as bonded to O within 2.65, 2.35 and 2.5 Å, and to H within 2.45, 2.2 and 2.25, and H to O within 1.3.", "film's_making": "The film is modelled by 8 cubic, periodic and stoichiometric cells of 180 atoms, with no surface and no hydrogen of their own. A learned potential cooled each from a melt, at 10 K/ps from 1,900 to 700 K, at no pressure. r²SCAN relaxed the cells to zero pressure, though a cube keeps a shear stress of about 1 GPa, and aged them: it put a vacancy (neutral, and +2) or a proton at each O, or a hydride beside each metal atom, relaxed, undid that and relaxed again, and kept any form that was over 0.04 eV lower with no O–O or metal–metal bond. A wider search can still find lower ones. A sputtered or ALD film isn't made so, and its structure may differ.", "known_errors": "Against PySCF's r²SCAN with all electrons in 11 small molecules, the gradients at In, Ga and Zn were on average 10 to 12% too small with the usual potentials, and 2 to 4% with semicore ones, which free the next s and p shells. With either they were about 4% too small at O, and 3% too large at H. In four cells of amorphous InGaZnO₄, semicore potentials raised In's by 10%, Ga's by 9% and Zn's by 4%. No value here is corrected for that. In five defects' cells with the usual potentials, a cutoff of 600 eV or four k-points moved an element's in r²SCAN by under 1% on average. No larger cell was tried, and no second code has repeated a film.", "lab_check": "Against seven measured couplings of Zn, Ga and O in crystalline oxides and hydroxides, r²SCAN's median miss was 20%, which misses our bar of 15%, LAK's 20% and HSE06's 18%. r²SCAN's were 20 to 26% too small at three Ga, 43% at the one Zn, and up to 17% too large at three O. With semicore potentials, which we tried afterwards, its median miss was 18%. We found none at In or H, or in a film.", "series": "Quadrupole couplings: single H atoms in oxygen vacancies in amorphous In–Ga oxide (In:Ga = 1:2)", "cell": {"name": "cell 8, site 72", "atoms_with_no_defect": "In24 Ga48 O108", "side_Å": 13.18, "film's_density_g/cm³": 5.82}, "charge": "−1", "hydrogen_is": "H on metal", "metals_about_the_vacant_site_in_the_perfect_film": "InGa2", "atoms_within_4_Å_of_the_defect_or_described_below,_by_their_numbers_in_this_cell,_xyz_in_Å": "the vacant site: -0.21 0.67 -1.15; H 179: 0.00 0.00 0.00; Ga 69: -1.02 0.82 0.83; Ga 42: -0.05 -0.55 -2.22; In 5: 0.18 2.17 -1.83; O 165: -0.36 2.68 0.26; O 163: -2.01 -1.00 1.24; O 175: 1.67 -1.23 -1.55; O 117: -2.11 -0.46 -2.55; O 159: -0.40 0.77 2.66; O 167: -0.53 -2.42 -1.41; O 131: 0.54 -2.68 1.00; O 89: -1.95 2.70 -2.53; Ga 40: -1.87 -2.45 0.11; Ga 60: 1.48 0.44 2.74; Ga 25: -2.45 1.15 -3.36; Ga 32: 1.39 -2.82 -0.63; O 120: -2.71 1.58 0.66; O 123: 2.80 -0.48 1.80; O 80: 0.25 -1.05 -4.04; O 162: 2.05 3.32 -1.37; O 113: 1.98 2.19 1.98; O 140: 0.66 2.79 -3.94; O 118: 3.62 0.85 -0.73; In 22: -1.50 -1.02 3.33; Ga 53: 3.32 -0.52 -1.99; Ga 54: 0.55 3.43 1.84; O 153: 1.07 -1.34 3.57", "about_this_form": ["Its H is bonded as at charge +1, and metals nearby trap the two further electrons. Except in Ga-rich films with no In, such forms nearly always lie over their site's form at +1 in HSE06, even with the Fermi level at the conduction edge."], "nuclei": [{"nucleus": "²H of atom 179", "is": "an H on metal", "neighbours_(and_how_many_O_each_metal_has)": "Ga at 1.56 Å (4 O); nearest O at 2.56 and 2.59 Å", "C_Q_MHz": {"r²SCAN": 0.076, "LAK": 0.08, "HSE06": 0.077}, "η": {"r²SCAN": 0.03, "LAK": 0.03, "HSE06": 0.05}}, {"nucleus": "¹⁷O of atom 140", "is": "the most changed O within 4 Å", "neighbours_(and_how_many_O_each_metal_has)": "Ga at 1.84 Å (4 O), In at 2.02 Å (4 O), In at 2.25 Å (4 O)", "from_the_defect_Å": 3.62, "in_the_perfect_film": "Ga at 1.86 Å (4 O), In at 2.06 Å (4 O), In at 2.14 Å (5 O)", "moved_from_there_Å": 0.17, "in_the_perfect_film_in_r²SCAN": {"C_Q_MHz": 6.09, "η": 0.19}, "C_Q_MHz": {"r²SCAN": 6.04, "LAK": 5.56, "HSE06": 6.33}, "η": {"r²SCAN": 0.56, "LAK": 0.58, "HSE06": 0.56}}, {"nucleus": "⁷¹Ga of atom 69", "is": "the nearest metal to an H on metal", "neighbours": "O at 1.86, 1.93, 2.05 and 2.11 Å; H at 1.56 Å; nearest metal Ga at 3.02 Å", "from_the_defect_Å": 1.56, "in_the_perfect_film": "O at 1.86, 1.89, 1.90, 2.02 and 2.09 Å; nearest metal Ga at 3.04 Å", "moved_from_there_Å": 0.33, "in_the_perfect_film_in_r²SCAN": {"C_Q_MHz": 12.4, "η": 0.32}, "C_Q_MHz": {"r²SCAN": -33.1, "LAK": -33.3, "HSE06": -34.0}, "η": {"r²SCAN": 0.14, "LAK": 0.14, "HSE06": 0.14}}, {"nucleus": "¹¹⁵In of atom 5", "is": "a metal with a share of the trapped electrons", "neighbours": "O at 2.22, 2.24, 2.25 and 2.31 Å; nearest metal Ga at 2.75 Å", "from_the_defect_Å": 1.69, "in_the_perfect_film": "O at 2.11, 2.13, 2.14, 2.16 and 2.18 Å; nearest metal Ga at 3.10 Å", "moved_from_there_Å": 0.56, "s_electrons_gained_in_r²SCAN": 0.16, "in_the_perfect_film_in_r²SCAN": {"C_Q_MHz": 261, "η": 0.54}, "C_Q_MHz": {"r²SCAN": -196, "LAK": -210, "HSE06": -209}, "η": {"r²SCAN": 0.88, "LAK": 0.81, "HSE06": 0.86}}, {"nucleus": "⁷¹Ga of atom 42", "is": "a metal with a share of the trapped electrons", "neighbours": "O at 1.91, 1.98, 2.08 and 2.10 Å; nearest metal In at 2.75 Å", "from_the_defect_Å": 1.63, "in_the_perfect_film": "O at 1.85, 1.87, 1.93, 1.96 and 2.04 Å; nearest metal Ga at 3.05 Å", "moved_from_there_Å": 0.33, "s_electrons_gained_in_r²SCAN": 0.08, "in_the_perfect_film_in_r²SCAN": {"C_Q_MHz": -12.4, "η": 0.47}, "C_Q_MHz": {"r²SCAN": -12.8, "LAK": -14.6, "HSE06": -13.2}, "η": {"r²SCAN": 0.92, "LAK": 0.8, "HSE06": 0.92}}], "other_atoms_within_4_Å": {"columns": "the atom (and its neighbours), its distance from the defect in Å, C_Q in MHz in the perfect film in r²SCAN, the same here in r²SCAN, LAK and HSE06, and η here in r²SCAN", "rows": ["O 165 (In2Ga2) 2.46 -2.82 -2.66 -2.51 -2.77 0.61", "O 163 (InGa2) 2.56 4.51 4.22 4.01 4.35 0.85", "O 175 (Ga3) 2.59 5.39 5.24 4.87 5.47 0.24", "O 117 (Ga3) 2.62 4.82 4.59 4.21 4.85 0.46", "O 159 (InGa3, was InGa2) 2.80 3.65 2.91 2.77 3.01 0.25", "O 167 (Ga4) 2.85 2.71 -2.69 -2.63 -2.74 0.69", "O 131 (InGa2) 2.92 -3.64 -3.60 -3.43 -3.72 0.65", "O 89 (In2Ga) 3.01 5.84 5.50 5.15 5.75 0.11", "Ga 40 (4 O) 3.08 22.1 18.6 18.6 19.4 0.86", "Ga 60 (5 O) 3.15 -10.0 13.3 13.3 13.9 0.98", "Ga 25 (4 O) 3.18 -12.1 -12.1 -12.1 -12.7 0.21", "Ga 32 (5 O) 3.20 19.1 16.3 16.6 17.0 0.73", "O 120 (InGa2) 3.21 4.69 4.61 4.25 4.88 0.52", "O 123 (InGa2) 3.36 5.01 4.91 4.44 5.21 0.55", "O 80 (InGa2) 3.40 4.87 4.67 4.35 4.92 0.12", "O 162 (InGa2) 3.49 5.49 5.22 4.83 5.47 0.15", "O 113 (InGa2) 3.56 4.93 5.05 4.73 5.22 0.35", "O 118 (Ga3) 3.79 6.72 6.60 6.18 6.80 0.25", "In 22 (7 O, was 6 O) 3.79 -169 233 232 246 0.02", "Ga 53 (4 O) 3.82 -8.3 -9.9 -10.0 -10.2 0.66", "Ga 54 (5 O) 3.93 -26.2 -23.1 -23.4 -23.9 0.28", "O 153 (In2Ga2) 3.96 -2.99 -3.90 -3.76 -4.00 0.33"]}, "run_times": ["r²SCAN ground state, with core levels and field gradients, in VASP, 2 runs (180 atoms): 762 to 852 s each on 16 vCPUs (AMD EPYC, Intel Xeon).", "LAK ground state, with core levels and field gradients, in VASP (180 atoms): 797 s on 16 vCPUs (Intel Xeon).", "HSE06 ground state, with core levels and field gradients, in VASP (180 atoms): 3,636 s on 16 vCPUs (AMD EPYC)."]}